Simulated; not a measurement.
{"material": "amorphous In₅₉Zn₃₄Ga₇ oxide", "family": "amorphous oxide semiconductors", "design": {"base": "In", "second": "Zn", "second_percent": 34, "third": "Ga", "third_percent": 7, "fourth": null, "fourth_percent": 0}, "nominal_atomic_percent": {"Ga": 3.0, "In": 25.32, "O": 57.08, "Zn": 14.59}, "method": "One cell of this glass, which learned potentials quenched from the melt and DFT then relaxed. One cell's values scatter about the glass's. Springs kept the hot anions from pairing. So fast a quench leaves more disorder than a real glass has, and the composition may really crystallise or unmix. VASP then calculated the cells in r²SCAN+rVV10 at one k-point, without spin. A cell counts as relaxed if no force is over 0.15 eV/Å. A learned potential proposes how the ions follow a strain or a field, and directions in which it slides are pinned. That can leave one cell's modulus a fifth too high. The moduli are Voigt's averages, an upper bound. Neighbours are counted within 1.32 times the cation's usual distance to its three nearest anions, and their means are over the cations. The mean bond length averages each kind of bond's median. The formation energy is from the elements' crystals and molecules, whose runs had their own cutoff and k-meshes, with no correction. The electrons' responses are plain r²SCAN's. The spectrum is of independent electrons on a finer mesh, with the empty bands raised by HSE06's shift. Tauc's line is fitted where α is 30,000 to 200,000 per cm, and no gap is given where it ends well below the cells' lowest transitions. The index is at 633 nm, from ε∞ in a finite field, with that spectrum's dispersion.", "check_against_measurements": {"summary": "Against measurements on dense films and bulk glasses of oxides and oxynitrides, this method's mean error, and its root-mean-square error in a change, were: density 1% low and 5% (45 cases); Young's modulus 18% low and 21% (29 cases); index 1% high and 3% (34 cases); dielectric constant κ 3% low and 37% (76 cases); Tauc gap 13% low and 23% (31 cases, and 1 with no value). Over amorphous materials of all sorts, they were 1% high and 2% for 50 bond lengths, and 1% high and 13% for 53 coordination numbers. No formation energy or thermal conductivity was compared.", "properties": {"density": {"bar": "met", "least_change_taken_as_resolved": "12%"}, "Young's modulus": {"bar": "missed, with an error in a change of 21% (23% among films), against a bar of 11% and 64% for predicting no change", "least_change_taken_as_resolved": "26%"}, "refractive index": {"bar": "missed, with an error in a change of 4.1% among films, against a bar of 3.5% and 19% for predicting no change", "least_change_taken_as_resolved": "7%"}, "dielectric constant κ": {"bar": "missed, with an error in a change of 37% (45% among films), against a bar of 15% and 90% for predicting no change", "least_change_taken_as_resolved": "57%"}, "mean bond length": {"bar": "missed, with an error in a change of 2.7% among films, against a bar of 2% and 22% for predicting no change", "least_change_taken_as_resolved": "4%"}, "mean coordination number": {"bar": "missed, with an error in a change of 13% (15% among films), against a bar of 10% and 69% for predicting no change", "least_change_taken_as_resolved": "17%"}}}, "atoms_in_the_cell": {"Ga": 3, "In": 25, "O": 56, "Zn": 14}, "density_g_per_cm3": 6.464, "youngs_modulus_gpa": 102.542, "mean_coordination": 5.071, "mean_bond_length_angstrom": 2.098, "formation_energy_ev_per_atom": -1.717, "bulk_modulus_gpa": 103.871, "shear_modulus_gpa": 38.392, "failures": [], "structure_from_the_learned_potential": {"cubic_cell_side_angstrom": 10.815, "positions_angstrom": {"Ga": [[10.279, 0.364, 2.053], [3.797, 7.633, 8.079], [7.596, 2.025, 8.953]], "In": [[8.21, 0.934, 4.625], [10.326, 6.275, 1.772], [3.115, 4.957, 1.126], [7.317, 0.056, 0.207], [10.487, 2.269, 7.51], [5.752, 2.499, 3.324], [1.012, 9.204, 7.391], [6.409, 8.851, 5.381], [5.753, 5.089, 9.272], [8.571, 3.216, 1.347], [6.342, 5.808, 1.413], [5.449, 2.754, 6.657], [5.11, 10.41, 8.096], [8.988, 5.344, 9.716], [4.972, 5.491, 4.901], [3.36, 10.575, 5.257], [10.688, 3.263, 3.777], [0.849, 3.123, 0.177], [7.924, 5.561, 4.16], [2.237, 9.754, 0.102], [0.221, 5.401, 6.786], [2.475, 1.484, 8.238], [1.221, 7.051, 9.965], [5.263, 10.365, 2.58], [4.501, 2.101, 10.594]], "O": [[4.161, 3.6, 5.229], [3.269, 6.614, 4.589], [6.346, 9.264, 1.108], [6.722, 4.511, 5.703], [7.461, 4.563, 0.131], [4.34, 6.532, 1.843], [5.961, 6.899, 10.453], [9.924, 7.038, 10.5], [9.323, 4.597, 2.968], [4.843, 4.23, 0.179], [3.096, 9.121, 7.159], [1.071, 0.555, 6.934], [2.734, 2.668, 1.04], [4.184, 5.817, 7.919], [9.898, 10.741, 3.794], [4.089, 0.944, 6.819], [1.566, 3.526, 7.255], [5.665, 1.312, 1.348], [6.071, 4.585, 3.106], [10.506, 2.194, 1.838], [6.431, 7.0, 4.611], [6.116, 0.916, 9.379], [0.742, 1.908, 9.366], [7.521, 6.154, 8.457], [5.496, 8.388, 7.994], [8.134, 6.859, 2.262], [1.633, 9.705, 4.598], [10.119, 4.448, 0.384], [6.734, 3.463, 8.214], [8.395, 1.809, 10.588], [1.345, 5.061, 2.233], [7.214, 9.949, 3.717], [0.902, 4.698, 4.98], [0.689, 9.282, 9.504], [9.247, 6.182, 5.773], [8.113, 9.455, 9.425], [9.913, 9.178, 6.548], [3.192, 7.954, 9.846], [9.825, 2.199, 5.417], [1.546, 2.021, 4.182], [4.007, 2.939, 8.628], [1.266, 10.741, 1.753], [6.867, 10.27, 6.713], [3.634, 9.249, 1.705], [0.076, 7.421, 3.59], [9.153, 10.004, 1.161], [3.464, 0.268, 9.737], [4.069, 1.033, 3.545], [1.134, 6.955, 7.798], [1.926, 5.02, 10.139], [1.189, 7.894, 1.159], [9.657, 4.288, 7.956], [8.741, 1.22, 7.806], [6.362, 1.673, 5.155], [7.806, 2.064, 2.864], [4.635, 9.217, 4.344]], "Zn": [[9.774, 9.023, 10.363], [2.425, 1.421, 2.541], [1.601, 6.106, 3.871], [1.225, 8.94, 2.854], [2.815, 4.52, 8.458], [2.312, 3.343, 5.423], [0.47, 0.488, 5.022], [7.927, 8.773, 2.32], [4.647, 8.05, 0.455], [8.578, 10.107, 7.618], [3.784, 7.842, 3.216], [7.996, 4.989, 6.991], [7.012, 7.913, 9.149], [9.986, 7.927, 5.166]]}}, "structure_relaxed_by_dft": {"cubic_cell_side_angstrom": 10.791, "positions_angstrom": {"Ga": [[10.235, 0.349, 2.073], [3.808, 7.616, 8.019], [7.594, 2.018, 8.935]], "In": [[8.167, 0.893, 4.653], [10.3, 6.252, 1.763], [3.114, 4.937, 1.145], [7.289, 0.057, 0.226], [10.479, 2.274, 7.49], [5.743, 2.503, 3.319], [1.028, 9.181, 7.35], [6.373, 8.819, 5.414], [5.738, 5.077, 9.234], [8.544, 3.207, 1.358], [6.323, 5.808, 1.4], [5.428, 2.759, 6.647], [5.117, 10.394, 8.057], [8.966, 5.339, 9.696], [4.938, 5.494, 4.932], [3.327, 10.579, 5.237], [10.661, 3.253, 3.767], [0.85, 3.115, 0.191], [7.888, 5.551, 4.145], [2.237, 9.736, 0.099], [0.214, 5.406, 6.756], [2.484, 1.496, 8.221], [1.225, 7.039, 9.935], [5.254, 10.337, 2.594], [4.505, 2.103, 10.573]], "O": [[4.147, 3.59, 5.193], [3.239, 6.622, 4.624], [6.315, 9.229, 1.112], [6.692, 4.502, 5.693], [7.442, 4.552, 0.131], [4.326, 6.522, 1.854], [5.931, 6.885, 10.401], [9.902, 7.03, 10.469], [9.289, 4.58, 2.966], [4.835, 4.227, 0.176], [3.111, 9.129, 7.135], [1.078, 0.553, 6.926], [2.742, 2.656, 1.038], [4.201, 5.796, 7.822], [9.853, 10.665, 3.81], [4.079, 0.958, 6.801], [1.57, 3.51, 7.238], [5.664, 1.302, 1.343], [6.045, 4.583, 3.096], [10.483, 2.182, 1.845], [6.392, 6.991, 4.592], [6.104, 0.916, 9.357], [0.751, 1.907, 9.352], [7.512, 6.143, 8.426], [5.527, 8.366, 7.879], [8.118, 6.835, 2.248], [1.606, 9.653, 4.624], [10.099, 4.44, 0.38], [6.738, 3.463, 8.195], [8.381, 1.803, 10.58], [1.338, 5.01, 2.243], [7.18, 9.906, 3.726], [0.896, 4.675, 4.969], [0.696, 9.26, 9.47], [9.221, 6.172, 5.748], [8.08, 9.451, 9.413], [9.896, 9.151, 6.544], [3.209, 7.939, 9.797], [9.796, 2.183, 5.405], [1.535, 1.987, 4.18], [4.024, 2.959, 8.602], [1.249, 10.701, 1.749], [6.892, 10.3, 6.668], [3.612, 9.245, 1.714], [0.057, 7.396, 3.568], [9.111, 9.973, 1.165], [3.467, 0.272, 9.712], [4.058, 1.037, 3.539], [1.168, 6.942, 7.762], [1.941, 5.019, 10.118], [1.193, 7.852, 1.154], [9.65, 4.286, 7.941], [8.746, 1.22, 7.789], [6.341, 1.693, 5.149], [7.795, 2.02, 2.866], [4.611, 9.206, 4.364]], "Zn": [[9.754, 9.013, 10.341], [2.413, 1.405, 2.53], [1.592, 6.095, 3.869], [1.21, 8.914, 2.855], [2.809, 4.533, 8.422], [2.306, 3.316, 5.404], [0.439, 0.481, 5.027], [7.904, 8.743, 2.329], [4.635, 8.044, 0.459], [8.579, 10.083, 7.616], [3.777, 7.83, 3.227], [7.98, 4.954, 6.975], [7.008, 7.898, 9.116], [9.937, 7.932, 5.131]]}}, "run_times": ["melt and quench on the learned potential PET-MAD-S 1.6 (with VASP's single points, to correct its pressure), 6 runs (98 to 100 atoms): 1,944 to 5,510 s each on 16 vCPUs (AMD EPYC, Intel Xeon).", "r²SCAN+rVV10 relaxation in VASP, 6 runs (98 to 100 atoms): 975 to 12,813 s each on 16 vCPUs (AMD EPYC, Intel Xeon).", "r²SCAN response to a field in VASP, 4 runs (98 to 100 atoms): 1,523 to 4,869 s each on 16 vCPUs (AMD EPYC, Intel Xeon).", "r²SCAN+rVV10 force constants in VASP, 4 runs (98 to 100 atoms): 1,518 to 2,004 s each on 16 vCPUs (AMD EPYC, Intel Xeon).", "r²SCAN+rVV10 elastic constants in VASP, 6 runs (98 to 100 atoms): 3,600 to 8,560 s each on 16 vCPUs (AMD EPYC, Intel Xeon).", "HSE06 levels in VASP, 4 runs (98 to 100 atoms): 317 to 453 s each on 16 vCPUs (AMD EPYC, Intel Xeon).", "r²SCAN optical spectrum in VASP, 4 runs (98 to 100 atoms): 2,128 to 2,982 s each on 16 vCPUs (AMD EPYC)."]}